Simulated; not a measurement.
{"formula": "CaZn2TeO6", "space_group": "R3", "property": "band gap", "method": {"name": "HSE06, without phonons or spin–orbit coupling, but for the values that name the coupling", "program": "dft", "known_error": "In our tests on 31 oxides and halides of Zn, Cd, Ga, In, Ge, Sn or Sb, HSE06's gap was nearly always narrower than the measured one, by 0.55 eV on average."}, "notes": ["HSE06's band edges were sought on its k-mesh, at points where the ground state's bands lie at or near their edges, and where its own levels pointed to a narrower gap. So a place that symmetry doesn't fix is usually taken from those bands, and is only rough.", "The change that spin–orbit coupling makes to the gap is from HSE06 made self-consistent with it.", "Coordinates of k are in the reciprocal axes of the conventional cell."], "values": {"band_gap_eV": 3.94, "gap_type": "indirect", "valence_top_at": "near k = (0, 0, 0.5)", "conduction_bottom_at": "Γ", "least_direct_gap_eV": 4.0, "least_direct_gap_at": "Γ", "band_gap_with_spin_orbit_eV": 3.94, "least_direct_gap_with_spin_orbit_eV": 4.0}, "structure": {"cell": {"a": 5.33, "c": 14.398}, "sites": [["Ca", "3a", 0, 0, 0], ["Zn", "3a", 0, 0, 0.217], ["Zn", "3a", 0, 0, 0.7251], ["Te", "3a", 0, 0, 0.5113], ["O", "9b", 0.0284, 0.3514, 0.1081], ["O", "9b", 0.0636, 0.6894, 0.2626]], "relaxed_in": "r²SCAN", "starting_structure": "a calculated one from the Alexandria database"}, "ground_state": {"method": "r²SCAN", "program": "dft", "energy_above_hull_meV_per_atom": 67, "band_gap_eV": 2.74, "band_gap_with_spin_orbit_eV": 2.73, "magnetic_order": "none"}, "notes_on_the_results": {"notes": ["At their nearest, the two edges' k-points lie 0.22 Å⁻¹ apart."]}, "run_times": {"this_property": ["HSE06 single point with band energies, 2 runs (10 atoms): 11 s (50 k-points, bands at 1 k-point) and 24 s (98 k-points, bands at 3 k-points) on 16 vCPUs (AMD EPYC).", "HSE06+SOC single point with band energies (10 atoms, 50 k-points, bands at 1 k-point): 55 s on 16 vCPUs (AMD EPYC).", "Together these used 24 vCPU-minutes."]}}